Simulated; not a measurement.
{"formula": "Ba2Zn(PO4)2", "space_group": "C2/m", "property": "electric field gradients and quadrupole couplings", "method": {"name": "r²SCAN", "program": "dft", "known_error": "In our tests on 74 crystals, 83 quadrupole couplings of various elements lay typically 10% from the measured ones, and within 25% four times in five, though small ones can be far off."}, "notes": ["The gradients are for atoms at rest. Vzz is the tensor's principal value of largest size. A coupling is the size of eQVzz/h, for the isotope's tabulated quadrupole moment Q (Stone, IAEA, INDC(NDS)-0833, 2021). A site's number counts its element's sites in the structure's order.", "The remaining notes are on the crystal's structure and ground state.", "The gap in r²SCAN is typically 20 to 30% too narrow, by our tests."], "caution": "Some of these results are doubtful; see the notes after them.", "values": {"sites": {"Ba": {"Vzz_1e21_V_per_m2": -5.4, "asymmetry": 0.81, "isotope": "137Ba", "quadrupole_coupling_size_MHz": 30.8, "highest_NQR_line_MHz": 17.0}, "Zn": {"Vzz_1e21_V_per_m2": 19.4, "asymmetry": 0.02, "Vzz_axis": "at 88° to its shortest bond (to O)", "isotope": "67Zn", "quadrupole_coupling_size_MHz": 57.3, "highest_NQR_line_MHz": 17.2}, "P": {"Vzz_1e21_V_per_m2": -1.66, "asymmetry": 0.94}, "O1": {"Vzz_1e21_V_per_m2": 7.61, "asymmetry": 0.03, "isotope": "17O", "quadrupole_coupling_size_MHz": 4.71, "highest_NQR_line_MHz": 1.41}, "O2": {"Vzz_1e21_V_per_m2": 7.61, "asymmetry": 0.15, "isotope": "17O", "quadrupole_coupling_size_MHz": 4.71, "highest_NQR_line_MHz": 1.41}, "O3": {"Vzz_1e21_V_per_m2": 8.78, "asymmetry": 0.41, "isotope": "17O", "quadrupole_coupling_size_MHz": 5.44, "highest_NQR_line_MHz": 1.58}}}, "structure": {"cell": {"a": 12.203, "b": 5.199, "c": 6.877, "beta": 105.4}, "sites": [["Ba", "4i", 0.3258, 0, 0.2862], ["Zn", "2a", 0, 0, 0], ["P", "4i", 0.3644, 0, 0.798], ["O", "4i", 0.2438, 0, 0.654], ["O", "4i", 0.453, 0, 0.6788], ["O", "8j", 0.1249, 0.2583, 0.0638]], "relaxed_in": "r²SCAN", "starting_structure": "a calculated one, made by putting other elements into a structure from the Materials Project or the Crystallography Open Database and relaxing it with the learned potential PET-OMat"}, "ground_state": {"method": "r²SCAN", "program": "dft", "energy_above_hull_meV_per_atom": 37, "magnetic_order": "none"}, "notes_on_the_results": {"notes": ["Where the asymmetry is near 1, Vzz's sign and axis say little."]}, "run_times": {"this_property": ["r²SCAN single point with electric field gradients (13 atoms, 192 k-points): 18 s on 4 vCPUs (AMD EPYC)."]}}